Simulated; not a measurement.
{"formula": "Cs2SnBr4Cl2", "space_group": "C2/m", "property": "orbital make-up of the electronic states", "method": {"name": "r²SCAN+rVV10, with Löwdin's projections of the states", "program": "our DFT code", "known_error": "In our tests on 61 crystals, our DFT code and VASP agreed within 0.05 eV on a centre and 1 point on a share nine times in ten, but another choice of orbitals often changes a share by 10 to 60% of itself, and typically moves a centre by 0.1 eV, or by 0.3 for an early metal's d and 0.7 for a metal's p."}, "notes": ["Our DFT code projects the states on free atoms' orbitals, made orthogonal by Löwdin's method, and our own script averages over energy, so counts and shares are approximate.", "A shell's centre is the mean energy of the middle 80% of its filled states, over all its element's atoms, and its marks are the means around their 10% and 90% points. Its count includes its share of the bonds, so a formally empty shell has one too.", "Energies are from the valence-band top, and states are counted down to −17 eV. A shell may have gaps between its marks, so its centre is a mean and needn't be a level. Weight in a distant band can pull a mark far out, and the centre too.", "The shares of the highest filled and the lowest empty state are means over any states that are degenerate with them. Those within 0.3 eV can differ, since a flatter band nearby can outweigh that state.", "The rest of the states lies in shells that aren't named, such as most elements' outer s, or in no orbital, as between the atoms. Most metals' empty p shells aren't projected on, so their neighbours' counts and shares take in part of that weight.", "The empty d shell of Cs isn't projected on, so the other atoms' shares take in part of that weight.", "These states are calculated without spin–orbit coupling, which would split Br 4p, Cs 5p and Sn 5p.", "The remaining notes are on the crystal's structure and ground state.", "The gap of a halide in r²SCAN+rVV10 is typically 25 to 35% too narrow, by our tests."], "values": {"filled_shells": {"Cs 5p": {"electrons_per_atom": 6.0, "centre_eV": -6.47, "lower_mark_eV": -6.6, "upper_mark_eV": -6.3}, "Sn 5s": {"electrons_per_atom": 1.1, "centre_eV": -7.56, "lower_mark_eV": -14.5, "upper_mark_eV": -6.2}, "Sn 5p": {"electrons_per_atom": 1.8, "centre_eV": null, "lower_mark_eV": null, "upper_mark_eV": -3.0}, "Br 4p": {"electrons_per_atom": 5.5, "centre_eV": -1.2, "lower_mark_eV": -3.3, "upper_mark_eV": -0.3}, "Cl 3p": {"electrons_per_atom": 5.5, "centre_eV": -1.7, "lower_mark_eV": -3.7, "upper_mark_eV": -0.6}}, "shares_within_0.3_eV_of_the_valence_band_top_percent": {"Br 4p": 86, "Cl 3p": 13, "the rest": 1}, "shares_within_0.3_eV_of_the_conduction_band_bottom_percent": {"Sn 5s": 39, "Br 4p": 34, "Cl 3p": 16, "the rest": 11}, "shares_of_the_highest_filled_state_percent": {"Br 4p": 97, "Cl 3p": 2, "the rest": 1}, "shares_of_the_lowest_empty_state_percent": {"Sn 5s": 36, "Br 4p": 32, "Cl 3p": 15, "the rest": 17}}, "structure": {"cell": {"a": 12.848, "b": 7.478, "c": 6.229, "beta": 89.28}, "sites": [["Cs", "4i", 0.3309, 0, 0.2573], ["Sn", "2a", 0, 0, 0], ["Br", "8j", 0.0838, 0.2497, 0.2353], ["Cl", "4i", 0.1591, 0, 0.7744]], "relaxed_in": "r²SCAN+rVV10", "starting_structure": "a calculated one from the Alexandria database"}, "ground_state": {"method": "r²SCAN+rVV10", "program": "our DFT code", "energy_above_hull_meV_per_atom": 35, "magnetic_order": "none"}, "notes_on_the_results": {"notes": ["Part of Sn 5p lies far down, among the s bands, which pull its lower mark down to −14.0 eV, and can pull its centre too, which comes out at −6.24 eV, so neither is given as a value.", "The highest energy at which Cs 5p holds most of the states is −6.19 eV, and the next band begins 2.55 eV above that."]}, "run_times": {"this_property": ["Our DFT code, r²SCAN+rVV10 single point with density of states (9 atoms, 4×4×4 k-mesh, 9×9×9 k-mesh for the density of states): 34 s on 16 vCPUs (Intel Xeon)."]}}